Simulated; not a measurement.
{"material": "amorphous SiO₂/largely crystalline HfO₂ with an oxide layer of 75% Ti and 25% Eu", "family": "dipole layers between amorphous silica and largely crystalline hafnia", "design": {"dopant": "Eu", "codopant": "Ti", "share": 75}, "added_cations_1e14_per_cm2": {"Eu": 1.81, "Ti": 5.44}, "method": "Learned potentials made this structure. NEP89 quenched the two films, and PET-MAD relaxed them, and then, with every mass set to 25 u, melted the middle of the stack at 5000 K, held it at 3200 K for 4.5 ps, cooled it to 1400 K in 9 ps and then to 100 K, and relaxed it. r²SCAN in VASP at 420 eV (PAW, Γ point, dipole correction) then relaxed it for up to 12 steps, towards 0.12 eV/Å. Atoms tagged 0 stayed where the potentials put them, and those tagged 2 moved as one body. A threshold shift is the vacuum step of a blank, which is the same stack with a layer of HfO₂, less this stack's. The learned potential is poor for open 4f shells, so it melted Y in place of Eu, and only the DFT relaxation tells the two apart. There Eu is trivalent, with its 4f electrons held in the core, so their levels are left out of the gap. Our DFT code has no PAW file of Eu, Gd or Yb with 4f in the core, so VASP calculated these cells. The undoped ones are our DFT code's.", "check_against_measurements": "This method missed its check: for six elements, differences between mean shifts were 0.32 V off, where 0.25 was allowed and predicting no change gives 0.44. That supports a large change's direction, and not its size. The other quantities are unchecked. No measured shift was compared for Eu. Measured with Ti alone, in other stacks: about +0.25 V for 1 nm of its oxide (Maeng et al., Applied Physics Letters 96, 082905, 2010).", "limits": "There is no silicon channel, gate metal or fixed charge, and the layer was put at the interface by hand. The potentials have no explicit long-range electrostatics. PET-MAD's energies favour large dipoles more than r²SCAN's do, so it probably exaggerates differences between layers. The slab's free faces can set its gap. The melt's height is fixed by an assumed volume for each oxide, which the added thickness mostly repeats.", "note": "This is one small glass. Its step scatters from glass to glass by 0.6 to 1.2 V, depending on the layer, so only the mean of many is a prediction. A state's shares are of its weight inside VASP's PAW spheres, and another division would give other shares.", "zero_of_the_shifts": "The blank only adds HfO₂ to HfO₂, which should shift nothing, yet its vacuum step lies 0.26 ± 0.05 V from that of the stack with no layer, for an unknown cause. So the zero of these shifts is unsure by about that much, and those from the blank were mostly more negative than the measured ones. This layer's mean shift is negative from the blank and positive from the stack with no layer, so the calculation doesn't show which way it moves a threshold.", "threshold_shift_of_all_cells_V": {"mean": -0.197, "standard_error": 0.057, "cells": 125, "mean_from_the_stack_with_no_layer": 0.061}, "r2SCAN": {"vacuum_step_hafnia_less_silica_eV": -1.685, "slab_gap_eV": 3.123, "highest_filled_state_shares": {"Si": 0.0, "O": 0.9, "Hf": 0.03, "Ti": 0.03, "Eu": 0.04}, "lowest_empty_state_shares": {"Si": 0.0, "O": 0.09, "Hf": 0.06, "Ti": 0.85, "Eu": 0.0}, "threshold_shift_V": -0.156, "largest_force_left_eV_per_angstrom": 0.071, "dopants": {"Eu": {"effective_coordination_number": 5.59, "oxygen_bond_angstrom": 2.335, "share_of_its_oxygens_on_Si": 0.22, "share_of_its_oxygens_on_Hf": 0.44}, "Ti": {"effective_coordination_number": 4.48, "oxygen_bond_angstrom": 1.889, "share_of_its_oxygens_on_Si": 0.32, "share_of_its_oxygens_on_Hf": 0.56}}, "Si_O_Si_bridges": 43, "oxygens_on_one_Si": 10, "O_O_bonds": 0}, "structure_from_the_learned_potentials": {"cell_angstrom": [10.5, 10.5, 29.0], "elements": "Si O O O O Si Si O O O Si O Si O O Si Si O Si Si O O O O O O O Si O O Si O O O O O O O Si O Si Si O O Si O Si O O O O Si O O O O Si O O O Si O O Si O O Si O O Si Si Si O O O O Hf O O Hf Hf O O O O O Hf O O O O O Hf O O O Hf O O O O O O Hf O O Hf Hf Hf O O O O O Hf O O Hf Hf Hf O O Hf O O Hf O O O O Hf Hf O O Hf O Hf O Hf Hf O Hf Hf O O Ti Eu Eu O O O O O Ti Ti O O O O Ti O Ti Ti O O O O", "tags": "11111010010010001101010101001101001111001001101010010010000111100101101111211121121112111212112221221111212212122111111222222121212211222212222211111111111111111111111", "positions_angstrom": [[10.364, 2.919, 15.231], [8.858, 0.106, 18.524], [0.454, 10.021, 12.046], [9.561, 2.904, 13.833], [7.571, 10.347, 16.364], [1.683, 9.349, 5.86], [9.053, 7.141, 9.432], [3.358, 4.165, 8.456], [4.925, 0.256, 5.618], [8.583, 8.681, 9.595], [9.61, 0.079, 6.045], [5.833, 0.377, 8.085], [3.378, 2.231, 11.418], [0.012, 7.313, 8.737], [5.95, 8.423, 5.289], [5.747, 9.278, 8.355], [7.936, 1.996, 9.941], [2.31, 3.423, 11.789], [7.364, 8.308, 6.133], [6.112, 3.549, 11.606], [2.105, 6.207, 7.704], [1.864, 6.114, 12.054], [8.967, 1.576, 5.867], [7.507, 3.621, 12.504], [4.511, 8.769, 7.409], [5.933, 9.025, 9.939], [7.072, 8.589, 7.716], [4.584, 9.181, 5.815], [7.634, 0.469, 10.384], [10.302, 4.443, 12.011], [1.116, 0.447, 8.166], [4.852, 2.556, 12.038], [8.209, 4.13, 6.557], [3.106, 8.949, 5.137], [7.645, 8.751, 11.979], [4.128, 7.172, 12.686], [6.637, 2.936, 10.192], [5.566, 5.07, 11.547], [8.014, 2.541, 6.789], [8.266, 6.064, 8.457], [9.124, 0.107, 15.879], [0.682, 6.831, 7.332], [0.907, 7.991, 6.254], [9.151, 2.428, 10.964], [7.455, 9.387, 10.51], [1.533, 2.036, 8.15], [9.114, 3.353, 12.325], [8.243, 2.182, 8.361], [1.372, 4.924, 9.86], [2.145, 10.183, 7.172], [6.48, 2.259, 6.381], [1.822, 10.108, 11.189], [10.131, 0.107, 7.602], [10.202, 5.732, 6.676], [6.287, 7.656, 17.889], [7.892, 6.78, 5.964], [8.597, 5.654, 6.907], [3.987, 2.076, 7.191], [8.492, 9.428, 5.725], [9.757, 7.7, 13.262], [1.303, 4.687, 11.465], [3.488, 6.497, 10.018], [7.395, 6.448, 13.142], [5.31, 1.259, 6.822], [0.48, 10.253, 5.166], [3.552, 2.024, 9.821], [3.064, 2.584, 8.389], [1.371, 10.424, 9.67], [8.942, 6.613, 10.964], [2.675, 5.5, 9.024], [3.025, 7.112, 11.474], [8.458, 7.357, 12.352], [8.804, 2.912, 18.184], [5.288, 5.292, 18.507], [1.926, 9.253, 22.049], [5.214, 4.462, 14.043], [5.674, 0.775, 16.412], [3.82, 7.848, 19.736], [8.925, 9.253, 22.047], [3.567, 9.21, 18.201], [1.887, 6.753, 19.676], [3.677, 8.927, 23.862], [1.723, 9.447, 14.481], [2.036, 0.206, 17.992], [10.289, 9.657, 16.504], [1.922, 1.28, 21.847], [0.022, 4.059, 18.472], [0.207, 5.347, 20.13], [3.411, 5.328, 20.192], [5.425, 4.001, 22.047], [7.018, 2.697, 19.941], [8.926, 4.005, 22.051], [5.568, 6.839, 19.805], [4.136, 1.878, 15.599], [3.675, 1.234, 23.802], [0.174, 6.486, 23.812], [3.677, 10.366, 22.331], [8.865, 5.393, 18.289], [7.176, 6.485, 23.807], [1.927, 4.005, 22.046], [8.875, 8.194, 18.273], [7.134, 0.138, 20.218], [0.354, 0.088, 20.146], [5.418, 1.352, 19.704], [0.178, 3.675, 23.861], [3.867, 7.324, 17.015], [5.425, 7.78, 23.437], [0.175, 10.368, 22.332], [7.192, 4.153, 18.412], [7.174, 3.675, 23.863], [0.134, 2.611, 19.927], [0.175, 8.928, 23.86], [8.923, 1.281, 21.851], [3.735, 2.594, 19.867], [3.531, 4.109, 18.563], [5.582, 10.246, 18.289], [6.498, 4.737, 16.499], [8.805, 1.622, 19.788], [8.93, 6.77, 19.758], [8.925, 7.781, 23.438], [8.927, 6.532, 21.853], [3.677, 6.485, 23.809], [5.425, 2.529, 23.437], [5.423, 1.28, 21.851], [0.175, 1.235, 23.804], [1.925, 1.462, 19.673], [7.174, 8.926, 23.862], [2.55, 8.651, 11.261], [5.423, 6.528, 21.854], [0.162, 7.854, 20.016], [8.926, 2.53, 23.437], [1.925, 7.782, 23.441], [9.884, 1.592, 16.043], [7.191, 5.422, 20.182], [0.176, 5.12, 22.338], [5.426, 9.251, 22.045], [3.676, 5.118, 22.336], [7.176, 1.234, 23.808], [0.11, 9.34, 18.506], [7.176, 5.117, 22.336], [1.924, 6.532, 21.856], [1.926, 2.53, 23.433], [7.177, 10.368, 22.334], [3.675, 3.676, 23.861], [2.77, 0.77, 11.873], [5.372, 3.468, 15.529], [2.24, 0.815, 15.8], [3.308, 7.855, 14.921], [2.029, 6.033, 15.043], [10.445, 4.201, 16.28], [3.747, 4.365, 16.491], [5.388, 6.979, 14.97], [1.51, 2.873, 15.028], [5.476, 6.484, 16.723], [5.627, 5.998, 13.176], [1.855, 2.888, 18.095], [3.64, 0.069, 20.063], [4.007, 9.852, 16.211], [6.619, 2.2, 15.359], [0.065, 9.297, 13.647], [9.235, 10.339, 14.267], [1.939, 4.656, 16.025], [7.408, 9.32, 18.68], [5.544, 2.377, 17.84], [1.789, 8.204, 18.194], [7.211, 8.06, 20.125], [1.791, 5.368, 18.015]]}, "structure_after_r2SCAN": {"cell_angstrom": [10.5, 10.5, 29.0], "elements": "Si O O O O Si Si O O O Si O Si O O Si Si O Si Si O O O O O O O Si O O Si O O O O O O O Si O Si Si O O Si O Si O O O O Si O O O O Si O O O Si O O Si O O Si O O Si Si Si O O O O Hf O O Hf Hf O O O O O Hf O O O O O Hf O O O Hf O O O O O O Hf O O Hf Hf Hf O O O O O Hf O O Hf Hf Hf O O Hf O O Hf O O O O Hf Hf O O Hf O Hf O Hf Hf O Hf Hf O O Ti Eu Eu O O O O O Ti Ti O O O O Ti O Ti Ti O O O O", "tags": "11111010010010001101010101001101001111001001101010010010000111100101101111211121121112111212112221221111212212122111111222222121212211222212222211111111111111111111111", "positions_angstrom": [[10.191, 2.695, 15.203], [8.564, -0.31, 18.544], [0.358, 10.003, 12.003], [9.437, 2.74, 13.792], [7.364, 10.154, 16.287], [1.683, 9.349, 5.86], [9.055, 7.116, 9.436], [3.358, 4.165, 8.456], [4.925, 0.256, 5.618], [8.578, 8.648, 9.619], [9.61, 0.079, 6.045], [5.833, 0.377, 8.085], [3.35, 2.151, 11.409], [0.012, 7.313, 8.737], [5.95, 8.423, 5.289], [5.747, 9.278, 8.355], [7.9, 1.943, 9.919], [2.292, 3.348, 11.783], [7.364, 8.308, 6.133], [6.06, 3.462, 11.588], [2.105, 6.207, 7.704], [1.876, 6.03, 12.089], [8.967, 1.576, 5.867], [7.462, 3.569, 12.469], [4.511, 8.769, 7.409], [5.913, 8.994, 9.938], [7.072, 8.589, 7.716], [4.584, 9.181, 5.815], [7.605, 0.424, 10.387], [10.297, 4.345, 12.035], [1.116, 0.447, 8.166], [4.828, 2.444, 12.039], [8.209, 4.13, 6.557], [3.106, 8.949, 5.137], [7.614, 8.672, 11.979], [4.117, 7.114, 12.676], [6.589, 2.867, 10.172], [5.48, 4.973, 11.536], [8.014, 2.541, 6.789], [8.266, 6.064, 8.457], [8.923, -0.136, 15.841], [0.682, 6.831, 7.332], [0.907, 7.991, 6.254], [9.118, 2.377, 10.933], [7.432, 9.341, 10.519], [1.533, 2.036, 8.15], [9.069, 3.278, 12.295], [8.243, 2.182, 8.361], [1.376, 4.911, 9.875], [2.145, 10.183, 7.172], [6.48, 2.259, 6.381], [1.754, 10.057, 11.184], [10.131, 0.107, 7.602], [10.202, 5.732, 6.676], [6.013, 7.269, 17.943], [7.892, 6.78, 5.964], [8.597, 5.654, 6.907], [3.987, 2.076, 7.191], [8.492, 9.428, 5.725], [9.713, 7.55, 13.228], [1.294, 4.618, 11.474], [3.479, 6.498, 10.022], [7.315, 6.361, 13.128], [5.31, 1.259, 6.822], [0.48, 10.253, 5.166], [3.544, 1.996, 9.812], [3.064, 2.584, 8.389], [1.368, 10.388, 9.656], [8.907, 6.533, 10.949], [2.675, 5.5, 9.024], [2.996, 7.066, 11.481], [8.393, 7.254, 12.333], [8.541, 2.509, 18.179], [5.012, 4.883, 18.521], [1.646, 8.819, 22.019], [5.078, 4.3, 14.008], [5.464, 0.505, 16.401], [3.559, 7.418, 19.702], [8.645, 8.819, 22.017], [3.301, 8.847, 18.219], [1.626, 6.36, 19.668], [3.396, 8.493, 23.831], [1.536, 9.306, 14.471], [1.769, -0.183, 18.044], [10.031, 9.387, 16.521], [1.642, 0.846, 21.817], [-0.249, 3.662, 18.451], [-0.069, 4.928, 20.108], [3.126, 4.899, 20.181], [5.145, 3.567, 22.017], [6.76, 2.275, 19.934], [8.646, 3.571, 22.021], [5.298, 6.417, 19.807], [3.956, 1.595, 15.551], [3.395, 0.8, 23.772], [-0.106, 6.052, 23.782], [3.397, 9.932, 22.301], [8.592, 4.976, 18.285], [6.896, 6.051, 23.777], [1.647, 3.571, 22.016], [8.602, 7.784, 18.27], [6.848, -0.279, 20.229], [0.072, -0.325, 20.132], [5.158, 0.948, 19.699], [-0.102, 3.241, 23.83], [3.625, 7.015, 16.996], [5.145, 7.346, 23.407], [-0.106, 9.934, 22.302], [6.92, 3.743, 18.412], [6.894, 3.241, 23.832], [-0.124, 2.196, 19.884], [-0.105, 8.494, 23.83], [8.643, 0.847, 21.82], [3.467, 2.171, 19.82], [3.276, 3.712, 18.546], [5.36, 9.894, 18.264], [6.248, 4.4, 16.517], [8.543, 1.214, 19.776], [8.667, 6.351, 19.74], [8.645, 7.347, 23.408], [8.647, 6.098, 21.823], [3.397, 6.051, 23.779], [5.145, 2.095, 23.407], [5.143, 0.846, 21.821], [-0.105, 0.801, 23.774], [1.65, 1.067, 19.671], [6.894, 8.492, 23.832], [2.451, 8.583, 11.311], [5.143, 6.094, 21.824], [-0.112, 7.431, 19.99], [8.646, 2.096, 23.406], [1.644, 7.348, 23.411], [9.761, 1.331, 15.99], [6.919, 5.002, 20.163], [-0.104, 4.686, 22.308], [5.146, 8.817, 22.015], [3.396, 4.684, 22.306], [6.896, 0.8, 23.778], [-0.178, 8.937, 18.496], [6.896, 4.683, 22.305], [1.644, 6.098, 21.826], [1.646, 2.096, 23.403], [6.897, 9.934, 22.304], [3.395, 3.242, 23.831], [2.731, 0.697, 11.854], [5.151, 3.202, 15.443], [1.976, 0.605, 15.888], [3.127, 7.661, 14.885], [1.805, 5.838, 15.061], [10.214, 3.928, 16.298], [3.519, 4.079, 16.483], [5.258, 6.733, 15.006], [1.332, 2.699, 15.004], [5.22, 6.125, 16.724], [5.551, 5.873, 13.182], [1.602, 2.486, 18.06], [3.397, -0.357, 20.057], [3.756, 9.582, 16.275], [6.413, 1.946, 15.342], [-0.066, 9.192, 13.567], [9.056, 10.149, 14.226], [1.717, 4.438, 16.034], [7.114, 8.895, 18.728], [5.306, 2.018, 17.857], [1.532, 7.831, 18.214], [6.948, 7.632, 20.162], [1.553, 4.989, 18.026]]}, "run_times": ["melt and quench of 2 cells with the learned potential PET-MAD, 64 runs (167 atoms): 2,162 to 5,588 s each on 4 vCPUs (AMD EPYC, Intel Xeon).", "r²SCAN relaxation in VASP, 128 runs (167 atoms): 905 to 18,581 s each on 16 vCPUs (AMD EPYC, Intel Xeon).", "HSE06 single point in VASP, 4 runs (167 atoms): 1,545 to 2,309 s each on 16 vCPUs (AMD EPYC)."]}